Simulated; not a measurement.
{"formula": "Cs3Zn(NO3)I4", "space_group": "Pnma", "property": "spin–orbit splittings at the band edges", "method": {"name": "r²SCAN with spin–orbit coupling", "program": "dft", "known_error": "In our tests on 11 semiconductors with no atom heavier than tellurium, r²SCAN's split-off energies were typically 5% under the measured ones (in Carrier and Wei, arXiv:cond-mat/0403409), while its gaps are usually too narrow, and its spin splittings have had only one test against measurement (Sakano et al., arXiv:1205.3005)."}, "notes": ["The bands, and so the gap, were made self-consistent with spin–orbit coupling, with no atom moved.", "The crystal has an inversion, which with time reversal keeps every level twofold, so no band's spins are split.", "The remaining notes are on the crystal's structure and ground state.", "The gap in r²SCAN+rVV10 is typically 20 to 30% too narrow, by our tests.", "With spin–orbit coupling a gap in r²SCAN+rVV10 is usually too narrow, so it needn't be nearer the real one than the gap without."], "caution": "The crystal's structure or ground state is in some doubt; see the notes after the results.", "structure": {"cell": {"a": 9.959, "b": 11.514, "c": 14.065}, "sites": [["Cs", "4c", 0.0704, 0.25, 0.053], ["Cs", "8d", 0.0982, 0.0099, 0.3191], ["Zn", "4c", 0.1723, 0.25, 0.5978], ["N", "4c", 0.321, 0.25, 0.2726], ["I", "4c", 0.1228, 0.25, 0.7799], ["I", "4c", 0.4534, 0.25, 0.0063], ["I", "8d", 0.2011, 0.5588, 0.0561], ["O", "4c", 0.2013, 0.25, 0.2443], ["O", "8d", 0.1202, 0.6554, 0.7874]], "relaxed_in": "r²SCAN+rVV10", "starting_structure": "a calculated one from the Materials Project"}, "values": {"r²SCAN_gap_without_the_coupling_eV": 3.62, "r²SCAN_gap_with_the_coupling_eV": 3.36, "valence_top_at": "Γ", "conduction_bottom_at": "Γ", "valence_spin_splitting_meV": 0, "valence_spin_splitting_coefficient_α_eV_Å": 0, "conduction_spin_splitting_meV": 0, "conduction_spin_splitting_coefficient_α_eV_Å": 0}, "ground_state": {"method": "r²SCAN+rVV10", "program": "dft", "energy_above_hull_meV_per_atom": 37, "magnetic_order": "none"}, "notes_on_the_results": {"notes": ["Without the coupling, neither edge is a threefold level that lies clear of the other bands, so no split-off energy is given.", "The remaining notes are on the crystal's structure and ground state.", "The ground state's band edges weren't searched for again with spin–orbit coupling, so its gap with that may be too wide."]}, "run_times": {"this_property": ["r²SCAN single point (48 atoms, 8 k-points): 63 s on 4 vCPUs (Intel Xeon).", "r²SCAN single point (48 atoms, 24 k-points): 50 s on 16 vCPUs (Intel Xeon).", "r²SCAN single point with band energies, 2 runs (48 atoms, 8 k-points): 24 s (bands at 4 k-points) and 77 s (bands at 33 k-points) on 16 vCPUs (Intel Xeon).", "r²SCAN+SOC single point with band energies (48 atoms, 8 k-points, with a search for the band edges over many further k-points): 2.5 min on 16 vCPUs (Intel Xeon).", "Together these used 85 vCPU-minutes."]}}